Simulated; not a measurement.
{"property": "binding of a point defect to a dislocation", "host": "Si", "host_structure": "diamond-cubic", "dislocation": "Frank partial of vacancy type", "burgers_vector": "1/3⟨111⟩, 3.14 Å long", "line": "⟨110⟩", "fault_plane": "{111}", "form": "5/7 ring, with every atom fourfold (rings as seen along the line), which in r²SCAN lies 0.07 eV/Å above the lowest form found", "defect": "interstitial Ti", "series": ["Interstitials at the Frank partial of vacancy type in Si, by defect", "Interstitial Ti at the dislocations of Si, by dislocation", "Interstitial Ti at the Frank partial of vacancy type in diamond-cubic elements, by host"], "definition": "The defect's energy in the perfect crystal less that at its best place found at the core, each over the same cell without it, so that a positive value means attraction. The defect is defined by the atoms added and removed, and may take any shape. The main value has the Fermi level at the middle of each method's own gap, and on each side the charge that HSE06 makes stable there, among those found. The cores' own bands keep their filling.", "cell": "A periodic cell of 616 atoms, 15.4 Å long along the line, has two straight dislocations of opposite sign, joined by a ribbon of intrinsic stacking fault. Each lies 16 Å from the nearest other, and the cell was strained to cancel its mean stress, except along the line. One dislocation takes the defect.", "method": "Plane-wave PAW DFT in our DFT code, at 0 K, with no vibrations or spin–orbit coupling. Every run has a cutoff of 330 eV (the middle of its fade, and below the program's default for many elements) and Gaussian smearing of 0.01 eV. r²SCAN relaxed the structures, at its own lattice. The values in HSE06 and a dielectric-dependent r²SCAN hybrid (8.5% exact exchange, which is 1/ε∞ in r²SCAN) are single points on those. Each supercell's energy follows our DFT code's search for lower electronic states, magnetic ones included. The reference is a perfect supercell of 576 atoms with the same length along the line. Forces are under 0.02 eV/Å, at the k-point (¼, ¼, ¼). Charged cells have Kumagai and Oba's correction, with r²SCAN's static permittivity (a mean of 11.7), and the two cells are aligned by the potential at the atoms farthest from the cores. A charge counts only where our own test finds its carriers bound to the defect, and not spread through the cell or along a core. A carrier that only a hybrid's own relaxation would trap is missed.", "search": "At the core the learned potential PET-MAD made 96 relaxations, from unlike hollows and other places and from random leaps. At each charge of the main search another learned potential relaxed 76 starts. In 232 more in all, the interstitial had changed places with a near atom. DFT relaxed 23 structures: the lowest of those, and at other charges its own lowest. The perfect crystal was searched likewise, with 4 in DFT.", "known_errors": "This kind of calculation missed its small check against measurements. In Si, r²SCAN binds neutral O 44% and neutral B 90% more strongly than measured, and neutral Au 53% more weakly, though measurements average over sites. A weaker check of sites, mostly against images of nitride alloys, passed with 9 of 10: in eight cases in GaN, AlN and diamond (four from one experiment) r²SCAN puts the solute on the observed side of the core, as its size alone would, and in GaN it picks the dislocation that gathers more Al, but not the one that gathers more Mg. Binding energies in other hosts, and the charge levels, are unchecked. In 15 repeats, a cell with 1.8 times the atoms changed r²SCAN's binding by 0.025 eV (3%) on average, and by up to 0.08 eV (20%) for a charged dopant in GaAs. In 5, a longer line changed it by 0.016 eV (1%) on average. In 29 random cases, two searches from different seeds, one twice as wide and neither with exchanges of atoms, gave main values within 0.05 eV in 25. For a vacancy and an interstitial in SiC they differed by 0.6 and 0.7 eV (19 and 66%). In 6 cases the energy at some charge differed by over 0.1 eV, so the other charges and the levels are less sure. On 67 bindings in 14 semiconductors, r²SCAN in VASP differed by 0.024 eV (2%) on average, and at most by 0.18 eV (43%), for Cu in InP. That leaves out five in which VASP ended in another spin state, and those in which it gave no value. In 58 tests of r²SCAN, PBEsol and RPBE on small cells, these settings gave forces within 0.5% of those at 600 eV with the default cores.", "charge": {"at_the_core": 1, "in_the_perfect_crystal": 1}, "binding_energy_eV": {"r²SCAN": 0.65, "HSE06": 0.63, "dielectric-dependent r²SCAN hybrid": 0.61}, "agreement": "All find attraction. They span 0.04 eV, or 6% of their mean size.", "by_charge": {"+2": {"r²SCAN at the core": "7 Si at 2.43–2.87 Å, 0.0 μB, but not stable while the clean core is neutral, so the core itself may hold these carriers", "r²SCAN in the perfect crystal": "10 Si at 2.47–2.81 Å, 2.0 μB, and metastable, as freeing carriers to a band gains 0.09 eV"}, "+1": {"r²SCAN at the core": "9 Si at 2.42–2.96 Å, 1.0 μB", "r²SCAN in the perfect crystal": "10 Si at 2.47–2.77 Å, 3.0 μB", "binding_eV": {"r²SCAN": 0.65, "HSE06": 0.63}}, "0": {"r²SCAN at the core": "7 Si at 2.40–2.84 Å, 0.0 μB", "r²SCAN in the perfect crystal": "10 Si at 2.45–2.79 Å, 2.0 μB", "binding_eV": {"r²SCAN": 1.07, "HSE06": 1.11}}, "−1": {"r²SCAN at the core": "8 Si at 2.47–2.89 Å, 1.0 μB", "r²SCAN in the perfect crystal": "10 Si at 2.45–2.77 Å, 1.0 μB, and metastable, as freeing carriers to a band gains 0.06 eV"}, "−2": {"r²SCAN at the core": "leaves electrons in a band", "r²SCAN in the perfect crystal": "not calculated"}}, "charge_levels": {"about": "Transitions between the charges that count, in eV above the perfect crystal's valence edge, so with no shallow, hydrogen-like ones. HSE06 has only the charges that r²SCAN makes stable in or near its gap, at the core or in the crystal. The core's are given only within the window in which the clean core stays neutral, as judged by the clean array's bands and by opening a bond to trap two carriers.", "r²SCAN": {"crystal's_gap": 0.77, "in_the_perfect_crystal": {"+1/0": 0.69}, "window": [0.15, 0.54], "at_the_core": {"+1/0": 0.27}, "binding_eV_with_the_Fermi_level_at_the_window's_ends": [0.65, 0.92]}, "HSE06": {"crystal's_gap": 1.15, "in_the_perfect_crystal": {"+2/+1": 0.14, "+1/0": 1.07}, "window": [0.17, 0.92], "at_the_core": {"+1/0": 0.59, "0/−1": 0.8}, "binding_eV_with_the_Fermi_level_at_the_window's_ends": [0.63, 1.08]}}, "by_place": {"about": "r²SCAN's binding at each unlike place that it relaxed, with the charge +1 there and in the perfect crystal.", "columns": ["x from the core's middle (Å)", "y", "the clean site's volume (% over the crystal's)", "nearest atoms", "binding (eV)"], "rows": [[1.4, 1.1, 2.8, "9 Si at 2.42–2.96 Å, with 1 μB, for 3 in the crystal", 0.65], [1.0, -2.1, 4.4, "8 Si at 2.38–2.95 Å, with 1 μB, for 3 in the crystal", 0.56], [0.5, 2.2, 0.3, "9 Si at 2.41–3.00 Å, with 1 μB, for 3 in the crystal", 0.55], [1.2, -0.9, 1.1, "8 Si at 2.45–3.06 Å, with 1 μB, for 3 in the crystal", 0.53], [2.7, 5.2, 4.6, "10 Si at 2.45–2.88 Å", 0.18], [3.8, 4.3, 3.6, "10 Si at 2.43–2.89 Å", 0.15]]}, "structures_in_r²SCAN": {"about": "Of the main states. Atoms are given in Å from the guest, with z along the line, and at the core y normal to {111}. The crystal's nearest neighbours are 2.36 Å apart. An interstitial's clean site is the six nearest atoms of the clean cell. A Löwdin charge depends on its basis, and suits only a comparison of the two places.", "clean_core": {"period_ang": 3.85, "in_7.70_ang_of_line": {"rings_of_3_4_5_or_7_atoms": {"5": 4, "7": 6}, "atoms_without_their_four_usual_neighbours": {}}, "shortest_and_longest_bonds_ang": {"Si–Si": [2.26, 2.56]}, "least_and_greatest_bond_angle_deg": [85, 134]}, "at_the_core": {"ang_from_the_core's_middle": 1.8, "side": "away from the extra half-plane (stretched)", "clean_site's_Voronoi_volume_percent_over_the_crystal's": 2.8, "electron's_potential_energy_at_the_clean_site_over_the_far_atoms'_eV": -0.16, "nearest_atoms": "9 Si at 2.42–2.96 Å", "host_atoms_that_moved_over_0.3_bonds": 0, "Lowdin_charge_e": 0.59, "moment_added_to_the_cell_muB": 1.0, "guest's_Hirshfeld_moment_muB": 0.61, "charge_correction_eV": 0.06, "atoms": ["Ti 0.00 0.00 0.00", "Si 0.14 -2.31 -0.68", "Si -2.44 -0.01 0.22", "Si 1.57 -0.99 1.63", "Si 0.32 2.62 -0.01", "Si -1.76 -1.28 -1.69", "Si 1.34 1.56 1.92", "Si 1.29 1.48 -2.05", "Si 1.35 -1.08 -2.35", "Si -1.50 -1.26 2.23", "Si -2.02 2.29 0.08", "Si 0.44 -2.09 3.38"]}, "in_the_perfect_crystal": {"nearest_atoms": "10 Si at 2.47–2.77 Å", "host_atoms_that_moved_over_0.3_bonds": 0, "Lowdin_charge_e": 0.51, "moment_added_to_the_cell_muB": 3.0, "guest's_Hirshfeld_moment_muB": 1.41, "charge_correction_eV": 0.07, "atoms": ["Ti 0.00 0.00 0.00", "Si 1.16 -0.83 -2.02", "Si 1.16 -0.82 2.02", "Si 0.00 2.47 0.00", "Si -2.33 -0.82 0.00", "Si 1.13 1.60 -1.96", "Si 1.13 1.60 1.96", "Si -1.13 -1.60 -1.96", "Si -2.26 1.60 0.00", "Si 2.26 -1.60 0.00", "Si -1.13 -1.60 1.96"]}}, "run_times": ["r²SCAN relaxation of the host alone in the dipole's cell, with a search for lower electronic states, in our DFT code (616 atoms): 462 s on 32 vCPUs (AMD EPYC).", "a search of a defect's sites and shapes, with the learned potential PET-MAD, 2 runs (576 to 616 atoms): 263 to 292 s each on 16 vCPUs (AMD EPYC, Intel Xeon).", "r²SCAN relaxation of the defect in the dipole's cell, with a search for lower electronic states, in our DFT code, 23 runs (617 atoms): 58 to 114 s each on one H100.", "relaxations with a learned potential, and not DFT, 18 runs (577 to 617 atoms): 3 to 20 s each on one shared H100.", "r²SCAN relaxation of the host after the guest has left, in the dipole's cell, with a search for lower electronic states, in our DFT code, 3 runs (616 atoms): 28 to 38 s each on one H100.", "HSE06 single point of the defect in the dipole's cell, with a search for lower electronic states, in our DFT code, 4 runs (617 atoms): 81 to 106 s each on one H100.", "HSE06 single point of the host alone in the dipole's cell, with a search for lower electronic states, in our DFT code (616 atoms): 51 s on one H200.", "r²SCAN relaxation of carriers that the clean core traps, in the dipole's cell, with a search for lower electronic states, in our DFT code, 2 runs (616 atoms): 401 to 707 s each on 32 vCPUs (AMD EPYC).", "dielectric-dependent r²SCAN hybrid single point of the defect in the dipole's cell, with a search for lower electronic states, in our DFT code (617 atoms): 89 s on one H100.", "dielectric-dependent r²SCAN hybrid single point of the host alone in the dipole's cell, with a search for lower electronic states, in our DFT code (616 atoms): 67 s on one H200.", "r²SCAN relaxation of the host alone in the perfect supercell, with a search for lower electronic states, in our DFT code (576 atoms): 321 s on 32 vCPUs (AMD EPYC).", "r²SCAN relaxation of the defect in the perfect supercell, with a search for lower electronic states, in our DFT code, 4 runs (577 atoms): 51 to 56 s each on one H100.", "HSE06 single point of the defect in the perfect supercell, with a search for lower electronic states, in our DFT code, 4 runs (577 atoms): 58 to 256 s each on one H100.", "HSE06 single point of the host alone in the perfect supercell, with a search for lower electronic states, in our DFT code (576 atoms): 47 s on one H100.", "dielectric-dependent r²SCAN hybrid single point of the defect in the perfect supercell, with a search for lower electronic states, in our DFT code (577 atoms): 71 s on one H100.", "dielectric-dependent r²SCAN hybrid single point of the host alone in the perfect supercell, with a search for lower electronic states, in our DFT code (576 atoms): 56 s on one H200."]}